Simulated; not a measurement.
{"material": "ZrO2 with Lu on 6.25% of the cation sites and compensating vacancies on 1.56% of the O sites, as a (111) film at +2% biaxial strain", "wanted": "its permittivity, stiffness and piezoelectric constants", "series": ["ZrO2 with 2 X on cation sites and 1 anion vacancy, in a cell of 32 formula units, as a (111) film at +2% strain: the element X changes", "Fluorite oxides with 2 Lu on cation sites and 1 anion vacancy, in a cell of 32 formula units, as a (111) film at +2% strain: the host changes", "ZrO2 with 2 Lu on cation sites and 1 anion vacancy, in a cell of 32 formula units, as a (111) film: the strain changes"], "method": "Plane-wave PAW DFT in our DFT code, at 0 K, in a neutral periodic cell of 32 formula units, Zr30Lu2O63, with a smooth cutoff centred at 570 eV (510 in HSE06). Structures were searched with the learned potential PET-MAD, and relaxed on the forces of r²SCAN+rVV10. The cations are in one fixed quasi-random arrangement. Vacancies and guest anions are on the lowest sites that a search of each stress-free phase found. The search for the tetragonal phase leans against forms in which Hf and Zr lose their eighth bond, so such a form can lie lower. The film is a bulk cell with no surfaces, whose plane is held at this strain from the same composition's stress-free polar phase (positive is tensile). It can stretch and shear out of that plane. The other phases are clamped to that plane, each in the lowest of the orientations that fit it best. One that wasn't found may last in an orientation that fits less well. Values in r²SCAN, PBEsol and LDA are each relaxed again in that functional, on its own lattice. Gaps are between the last filled and the first empty level on four k-points that include Γ, after a search for lower electronic states, and HSE06's are on the r²SCAN+rVV10 structures. Optical permittivities and Born charges are by perturbation theory, on k-points that our DFT code refines. The ions' harmonic response, the stiffness and the Berry phases are by finite differences on the k-point (¼, ¼, ¼).", "definitions": "Permittivities are relative and at fixed strain, stiffnesses are at fixed field, and piezoelectric constants are the proper ones. All are those of one domain, with no part from moving walls, hopping defects or a change of phase. Axes 1, 2 and 3 are x, y and z, which lie along or near each cell's a, b and c. In the polar phase a is the long axis, and c points along the polarisation as counted from the fluorite structure. The tetragonal phase has a cell like the fluorite's, and its fourfold axis is that of its largest shift, which is usually a. d33f is along the normal of the film, with the plane across it clamped. A mean is a third of the trace. Stiffnesses are the slopes of the stress in the strained state, and C13 is that of σ3. The effective polar frequency is that at which one vibration with all the Born charges' strength would give the ions' part of the permittivity. The shifts are means along axis 3, for a field or a strain along it, and linearity is tested only there. Coordinations are Hoppe's effective ones.", "known_errors": ["Mean errors of r²SCAN+rVV10 against measurements at room temperature, with marks that were set beforehand: monoclinic and polar fluorites' static permittivity, 17% on 4 values (mark 25%); bulk yttria-stabilised zirconia's static permittivity, 21% on 4 values (mark 20%) and 44% on 1 change with doping, which misses; doped tetragonal and cubic films' static permittivity, 41% on 6 values (mark 25%), which misses; yttria-stabilised zirconia's optical permittivity, 9% on 1 value (mark 10%).", "For HfO2 and its alloys alone, the sizes were off by these amounts: static permittivity −31 to +145% (8 values).", "For ZrO2 and its alloys alone, the sizes were off by these amounts: static permittivity −11 to +27% (6 values); optical permittivity +9% (1 value).", "Laboratories differ by up to about half on these permittivities. Stiffnesses, piezoelectric constants, strained films and uncompensated vacancies weren't checked against measurements.", "Against denser k-meshes, in one or two doped cells, the semilocal permittivities, stiffnesses and e33 moved by 0.2% at most, and the shears' e by under 2%, but the one k-point splits tetragonal HfO2's two equal principal values by up to 6%.", "In 16 polar cells VASP, along our DFT code's patterns of shifts, differed on average by 2.9% in the ions' part of ε33, 3.7% in e33 and 0.6% in C33.", "In 3 doped hafnias, the standard deviation between two or three quasi-random arrangements was 0 to 2% in the monoclinic phase's mean static permittivity, 1 to 5% in the polar one's, 18 to 39% in the tetragonal one's and 7 to 43% in e33.", "In 5 doped zirconias, the standard deviation between two or three quasi-random arrangements was 0 to 1% in the monoclinic phase's mean static permittivity, 1 to 10% in the polar one's, 2 to 7% in the tetragonal one's and 3 to 32% in e33."], "doubts": ["Some of these results are doubtful; see the notes after them."], "phases": {"polar orthorhombic (Pca2₁)": {"mean_static_permittivity": {"r²SCAN+rVV10": 28.8, "r²SCAN": 30.0, "PBEsol": 30.4, "LDA": 28.2}, "static_permittivity_normal_to_the_film": {"r²SCAN+rVV10": 27.8, "r²SCAN": 28.8, "PBEsol": 29.3, "LDA": 27.7}, "static_permittivity_11_22_33": {"r²SCAN+rVV10": [22.2, 29.7, 34.5], "r²SCAN": [22.5, 31.3, 36.1], "PBEsol": [23.6, 31.9, 35.6], "LDA": [22.4, 29.2, 33.1]}, "mean_optical_permittivity": {"r²SCAN+rVV10": 4.96, "r²SCAN": 4.94, "PBEsol": 5.41, "LDA": 5.4}, "e33_C_per_m2": {"r²SCAN+rVV10": -1.27, "r²SCAN": -1.27, "PBEsol": -1.2, "LDA": -1.18}, "e31_C_per_m2": {"r²SCAN+rVV10": -2.02, "r²SCAN": -2.61, "PBEsol": -1.92, "LDA": -1.03}, "e32_C_per_m2": {"r²SCAN+rVV10": -1.99, "r²SCAN": -2.12, "PBEsol": -1.87, "LDA": -1.6}, "e15_C_per_m2": {"r²SCAN+rVV10": -0.27, "r²SCAN": -0.37, "PBEsol": -0.28, "LDA": -0.11}, "e24_C_per_m2": {"r²SCAN+rVV10": 0.8, "r²SCAN": 0.78, "PBEsol": 0.84, "LDA": 0.89}, "d33f_pm_per_V": {"r²SCAN+rVV10": 1.44, "r²SCAN": 1.43, "PBEsol": 1.84, "LDA": 2.44}, "C11_C22_C33_GPa": {"r²SCAN+rVV10": [293, 363, 366], "r²SCAN": [259, 357, 363], "PBEsol": [285, 351, 353], "LDA": [330, 375, 373]}, "C23_C13_C12_GPa": {"r²SCAN+rVV10": [114, 82, 107], "r²SCAN": [110, 69, 91], "PBEsol": [112, 83, 107], "LDA": [124, 104, 131]}, "C44_C55_C66_GPa": {"r²SCAN+rVV10": [73, 53, 91], "r²SCAN": [71, 44, 85], "PBEsol": [69, 50, 86], "LDA": [73, 60, 96]}, "gap_eV": {"r²SCAN+rVV10": 3.81, "r²SCAN": 3.88, "PBEsol": 3.42, "LDA": 3.4, "HSE06": 4.93}, "lattice_constants_A": {"r²SCAN+rVV10": [5.314, 5.112, 5.14], "r²SCAN": [5.331, 5.123, 5.152], "PBEsol": [5.299, 5.101, 5.127], "LDA": [5.25, 5.065, 5.088]}, "what_explains_them_in_r²SCAN+rVV10": {"angles_deg": [91.4, 91.5, 91.4], "volume_per_cation_site_A3": 34.87, "density_g_per_cm3": 6.093, "by_element": {"Lu": {"coordination": 6.3, "bond_A": 2.233, "bader_charge_e": 2.21, "mean_born_charge_e": 3.87, "shift_against_O_pm_per_MV_per_cm": 1.59, "shift_against_O_pm_per_percent_of_strain": -1.33}, "Zr": {"coordination": 6.5, "bond_A": 2.151, "bader_charge_e": 2.69, "mean_born_charge_e": 5.34, "shift_against_O_pm_per_MV_per_cm": 1.27, "shift_against_O_pm_per_percent_of_strain": -0.98}, "O": {"coordination": 3.3, "bond_A": 2.155, "bader_charge_e": -1.35, "mean_born_charge_e": -2.67}}, "mean_stress_in_the_plane_GPa": 5.9, "anions'_mean_polar_shift_A": 0.241, "vacancies'_and_guest_anions'_sites": [{"what": "anion vacancy", "bonded_sites": ["Lu", "Zr", "Zr"], "nearest_dopant_A": 2.1}], "effective_polar_frequency_per_cm": 272, "ions'_part_of_the_permittivity_33": {"linear": 29.5, "between fields of ±1 MV/cm": 29.6}, "with_the_ions_clamped": {"e33_C_per_m2": 0.58, "C33_GPa": 406}, "ions'_part_of_e33_C_per_m2": {"linear": -1.86, "between strains of ±0.5%": -1.86}}}, "tetragonal (P4₂/nmc)": {"orientation": "It has its fourfold axis at about 55° to the film's normal.", "mean_static_permittivity": {"r²SCAN+rVV10": 56.7, "r²SCAN": 60.4, "PBEsol": 48.8, "LDA": 43.2}, "static_permittivity_normal_to_the_film": {"r²SCAN+rVV10": 27.8, "r²SCAN": 30.6, "PBEsol": 28.9, "LDA": 27.2}, "static_permittivity's_principal_values": {"r²SCAN+rVV10": [20.3, 37.7, 112.2], "r²SCAN": [21.5, 42.3, 117.4], "PBEsol": [21.4, 37.6, 87.4], "LDA": [20.9, 34.6, 74.1]}, "mean_optical_permittivity": {"r²SCAN+rVV10": 4.98, "r²SCAN": 4.93, "PBEsol": 5.42, "LDA": 5.46}, "gap_eV": {"r²SCAN+rVV10": 4.46, "r²SCAN": 4.44, "PBEsol": 3.96, "LDA": 3.85, "HSE06": 5.59}, "lattice_constants_A": {"r²SCAN+rVV10": [5.237, 5.123, 5.133], "r²SCAN": [5.261, 5.136, 5.142], "PBEsol": [5.217, 5.114, 5.122], "LDA": [5.16, 5.074, 5.085]}, "share_of_Hf_and_Zr_with_eight_bonds_of_those_that_vacancies_allow": {"r²SCAN+rVV10": 0.69, "r²SCAN": 0.38, "PBEsol": 0.53, "LDA": 0.99}, "what_explains_them_in_r²SCAN+rVV10": {"angles_deg": [91.4, 92.4, 92.2], "volume_per_cation_site_A3": 34.36, "density_g_per_cm3": 6.184, "by_element": {"Lu": {"coordination": 7.3, "bond_A": 2.289, "bader_charge_e": 2.24, "mean_born_charge_e": 3.95, "shift_against_O_pm_per_MV_per_cm": -0.35}, "Zr": {"coordination": 6.4, "bond_A": 2.148, "bader_charge_e": 2.69, "mean_born_charge_e": 5.35, "shift_against_O_pm_per_MV_per_cm": 3.21}, "O": {"coordination": 3.3, "bond_A": 2.155, "bader_charge_e": -1.35, "mean_born_charge_e": -2.67}}, "mean_stress_in_the_plane_GPa": 3.9, "anions'_mean_tetragonal_shift_along_a_b_c_A": [0.27, 0.01, 0.03], "vacancies'_and_guest_anions'_sites": [{"what": "anion vacancy", "bonded_sites": ["Zr", "Zr", "Zr", "Zr"], "nearest_dopant_A": 4.1}], "effective_polar_frequency_per_cm": 185, "ions'_part_of_the_permittivity_33": {"linear": 73.7, "between fields of ±1 MV/cm": 72.5}}}, "monoclinic (P2₁/c)": {"orientation": "It has its long axis (when stress-free) at about 55° to the film's normal, its twofold axis at about 55° to the film's normal and the normal within its obtuse angle.", "mean_static_permittivity": {"r²SCAN+rVV10": 20.8, "r²SCAN": 21.2, "PBEsol": 21.6, "LDA": 20.3}, "static_permittivity_normal_to_the_film": {"r²SCAN+rVV10": 21.2, "r²SCAN": 21.5, "PBEsol": 21.9, "LDA": 20.6}, "static_permittivity's_principal_values": {"r²SCAN+rVV10": [18.0, 21.5, 22.8], "r²SCAN": [17.9, 22.1, 23.4], "PBEsol": [18.3, 22.7, 23.9], "LDA": [17.6, 21.1, 22.3]}, "mean_optical_permittivity": {"r²SCAN+rVV10": 4.95, "r²SCAN": 4.92, "PBEsol": 5.39, "LDA": 5.38}, "gap_eV": {"r²SCAN+rVV10": 3.9, "r²SCAN": 4.02, "PBEsol": 3.52, "LDA": 3.43, "HSE06": 5.06}, "lattice_constants_A": {"r²SCAN+rVV10": [5.145, 5.345, 4.99], "r²SCAN": [5.165, 5.355, 5.003], "PBEsol": [5.134, 5.338, 4.975], "LDA": [5.084, 5.303, 4.938]}, "what_explains_them_in_r²SCAN+rVV10": {"angles_deg": [90.4, 95.2, 90.7], "volume_per_cation_site_A3": 34.17, "density_g_per_cm3": 6.219, "by_element": {"Lu": {"coordination": 6.3, "bond_A": 2.206, "bader_charge_e": 2.2, "mean_born_charge_e": 3.87, "shift_against_O_pm_per_MV_per_cm": 0.56}, "Zr": {"coordination": 6.6, "bond_A": 2.138, "bader_charge_e": 2.68, "mean_born_charge_e": 5.29, "shift_against_O_pm_per_MV_per_cm": 0.62}, "O": {"coordination": 3.4, "bond_A": 2.138, "bader_charge_e": -1.34, "mean_born_charge_e": -2.64}}, "mean_stress_in_the_plane_GPa": -1.9, "vacancies'_and_guest_anions'_sites": [{"what": "anion vacancy", "bonded_sites": ["Lu", "Zr", "Zr"], "nearest_dopant_A": 2.1}], "effective_polar_frequency_per_cm": 337, "ions'_part_of_the_permittivity_33": {"linear": 17.0, "between fields of ±1 MV/cm": 17.0}}}}, "changes": {"from": "ZrO2 with Lu on 6.25% of the cation sites and compensating vacancies on 1.56% of the O sites, as a (111) film at 0% biaxial strain", "the polar phase's static permittivity normal to the film": {"r²SCAN+rVV10": 3.2, "r²SCAN": 3.5, "PBEsol": 3.5, "LDA": 3.3, "methods_agree_on_the_sign": "yes"}, "the polar phase's e33, in C/m²": {"r²SCAN+rVV10": 0.09, "r²SCAN": -0.1, "PBEsol": 0.06, "LDA": 0.3, "methods_agree_on_the_sign": "no"}, "the polar phase's d33 with its plane clamped, in pm/V": {"r²SCAN+rVV10": 3.07, "r²SCAN": 3.13, "PBEsol": 3.3, "LDA": 3.57, "methods_agree_on_the_sign": "yes"}, "the tetragonal phase's static permittivity normal to the film, with its fourfold axis at about 55° to the film's normal": {"r²SCAN+rVV10": -11.8, "r²SCAN": -13.1, "PBEsol": -12.6, "LDA": -7.4, "methods_agree_on_the_sign": "yes"}}, "r²SCAN+rVV10_structure_of_the_polar_phase": {"cell_A": [[10.627, -0.123, -0.137], [-0.132, 10.222, -0.137], [-0.132, -0.123, 10.278]], "fractional_positions": {"Lu": "0.9857 0.9926 0.9976; 0.7709 0.4821 0.7401", "Zr": "0.9851 0.9902 0.5028; 0.0147 0.7546 0.7490; 0.0163 0.7575 0.2479; 0.9837 0.4911 0.9999; 0.9860 0.4907 0.4977; 0.0151 0.2574 0.7511; 0.0143 0.2577 0.2464; 0.7652 0.9917 0.7470; 0.7681 0.9969 0.2555; 0.7409 0.7681 0.0169; 0.7370 0.7573 0.5012; 0.7656 0.4948 0.2515; 0.7374 0.2569 0.0021; 0.7359 0.2544 0.4976; 0.4851 0.9896 0.9966; 0.4840 0.9934 0.4967; 0.4926 0.7593 0.7364; 0.5116 0.7567 0.2474; 0.4875 0.4892 0.0040; 0.4895 0.4880 0.5050; 0.5150 0.2562 0.7489; 0.5142 0.2572 0.2468; 0.2599 0.9972 0.7512; 0.2652 0.9962 0.2483; 0.2355 0.7576 0.0013; 0.2335 0.7597 0.4995; 0.2686 0.4925 0.7539; 0.2674 0.4948 0.2536; 0.2340 0.2603 0.0050; 0.2345 0.2581 0.5011", "O": "0.8504 0.8539 0.8733; 0.8860 0.8569 0.6266; 0.8614 0.8601 0.3781; 0.8825 0.8580 0.1323; 0.9245 0.6012 0.8317; 0.8276 0.5958 0.5647; 0.9346 0.5940 0.3216; 0.8166 0.5952 0.0720; 0.8688 0.3492 0.8761; 0.8890 0.3557 0.6218; 0.8597 0.3601 0.3735; 0.8872 0.3648 0.1264; 0.9301 0.0915 0.8127; 0.8151 0.0882 0.5697; 0.9332 0.0968 0.3300; 0.8181 0.1012 0.0846; 0.6067 0.8570 0.8757; 0.6297 0.8884 0.6241; 0.6100 0.8900 0.3752; 0.6365 0.8990 0.1261; 0.5895 0.6418 0.6054; 0.6808 0.6576 0.3265; 0.5761 0.6565 0.0769; 0.6139 0.3939 0.8738; 0.6331 0.3805 0.6175; 0.6119 0.3935 0.3726; 0.6371 0.3915 0.1242; 0.6779 0.1482 0.8296; 0.5706 0.1519 0.5778; 0.6783 0.1568 0.3241; 0.5671 0.1580 0.0729; 0.3553 0.8611 0.8705; 0.3804 0.8668 0.6195; 0.3589 0.8606 0.3703; 0.3901 0.8610 0.1210; 0.4425 0.5971 0.8353; 0.3342 0.6087 0.5905; 0.4342 0.5998 0.3380; 0.3254 0.5988 0.0835; 0.3637 0.3597 0.8768; 0.3880 0.3626 0.6277; 0.3622 0.3625 0.3785; 0.3862 0.3610 0.1283; 0.4329 0.0911 0.8240; 0.3186 0.0988 0.5765; 0.4323 0.0971 0.3268; 0.3210 0.0941 0.0736; 0.1132 0.8862 0.8705; 0.1347 0.8939 0.6220; 0.1113 0.8922 0.3754; 0.1407 0.8887 0.1264; 0.1824 0.6521 0.8268; 0.0759 0.6554 0.5763; 0.1816 0.6556 0.3275; 0.0704 0.6582 0.0744; 0.1150 0.3943 0.8767; 0.1398 0.3952 0.6255; 0.1125 0.3914 0.3749; 0.1379 0.3996 0.1261; 0.1799 0.1581 0.8278; 0.0699 0.1585 0.5751; 0.1825 0.1579 0.3242; 0.0742 0.1664 0.0782"}}, "notes_on_the_results": {"doubts": ["In r²SCAN+rVV10, r²SCAN and PBEsol the tetragonal cell has distorted with the cell's own period, and only 38 to 69% of the Hf and Zr that could have eight bonds keep them. That can halve its permittivity. The other methods are in a less distorted form."]}, "run_times": ["one phase's search with PET-MAD, and its r²SCAN+rVV10 relaxations in our DFT code, 6 runs (95 atoms): 567 to 1,970 s each on 4 vCPUs (AMD EPYC).", "one phase's r²SCAN+rVV10 relaxations in our DFT code as a clamped film, with starts and steps from PET-MAD, 3 runs (95 atoms): 159 to 404 s each on 8 vCPUs (AMD EPYC, Intel Xeon).", "r²SCAN+rVV10 relaxations and responses to fields and strains, for 3 phases, in our DFT code (95 atoms): 3,499 s on 16 vCPUs (AMD EPYC).", "the phases relaxed again in r²SCAN, in our DFT code, with steps from PET-MAD (95 atoms): 266 s on 8 vCPUs (Intel Xeon).", "r²SCAN relaxations and responses to fields and strains, for 3 phases, in our DFT code (95 atoms): 3,722 s on 16 vCPUs (Intel Xeon).", "the phases relaxed again in PBEsol, in our DFT code, with steps from PET-MAD (95 atoms): 353 s on 8 vCPUs (Intel Xeon).", "PBEsol relaxations and responses to fields and strains, for 3 phases, in our DFT code (95 atoms): 1,567 s on 16 vCPUs (AMD EPYC).", "the phases relaxed again in LDA, in our DFT code, with steps from PET-MAD (95 atoms): 586 s on 8 vCPUs (Intel Xeon).", "LDA relaxations and responses to fields and strains, for 3 phases, in our DFT code (95 atoms): 961 s on 16 vCPUs (AMD EPYC).", "HSE06 single points in our DFT code, with a search for lower electronic states (95 atoms): 27 s on one H100."]}